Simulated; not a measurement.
{"formula": "SrAg9Sn2", "space_group": "R-3m", "property": "Mössbauer parameters", "of": {"nucleus": "119Sn"}, "method": {"name": "r²SCAN", "program": "dft", "known_error": "In our tests its isomer shifts missed 27 measured ones by 0.12 mm/s on average, and its splittings were typically a quarter off, and too large for tin(II)."}, "notes": ["The parameters are for atoms at rest. Velocities are for the γ ray of 23.87 keV. The splitting has the sign of eQVzz, for the excited level's tabulated quadrupole moment Q of −132 mb (Stone, IAEA, INDC(NDS)-0833, 2021).", "The isomer shift is against CaSnO₃ or SnO₂, from the density at the nucleus by a straight line that is fitted to the measured shifts of 27 sites. How well it ranks similar crystals hasn't been tested.", "Spin–orbit coupling is left out, which can move the gradients at and beside Sn. In our tests it moved some heavy elements' by next to nothing, and Bi's in Bi₂Se₃ by over half."], "structure": {"cell": {"a": 5.637, "c": 27.194}, "sites": [["Sr", "3a", 0, 0, 0], ["Ag", "3b", 0, 0, 0.5], ["Ag", "6c", 0, 0, 0.3342], ["Ag", "18h", 0.1643, 0.8357, 0.2481], ["Sn", "6c", 0, 0, 0.1455]], "relaxed_in": "r²SCAN", "starting_structure": "a calculated one from the Alexandria database"}, "values": {"sites": {"Sn": {"isomer_shift_mm_per_s": 2.63, "quadrupole_splitting_mm_per_s": 0.54, "Vzz_1e21_V_per_m2": -6.55, "asymmetry": 0, "Vzz_axis": "along c"}}}, "ground_state": {"method": "r²SCAN", "program": "dft", "energy_above_hull_meV_per_atom": 105, "magnetic_order": "none"}, "notes_on_the_results": {"notes": ["By Löwdin's projections, Sn's valence shell holds 1.75 s and 2.86 p electrons, of which the p orbital along the axis of Vzz holds 1.05 electrons, and the two across it 0.91 each on average. These counts move charge from anions to cations, so they compare only between sites with like neighbours, and to about 0.03 electron. In our tests an imbalance of under 0.2 electron followed the gradient poorly. In a few test crystals an s electron was worth about +3.6 mm/s of shift, and a p electron −0.4."]}, "run_times": {"this_property": ["r²SCAN single point with electric field gradients (12 atoms, 864 k-points): 23 s on 16 vCPUs (Intel Xeon).", "r²SCAN single point with electric field gradients (12 atoms, 392 k-points): 13 s on 4 vCPUs (AMD EPYC).", "r²SCAN single point (12 atoms, 392 k-points): 64 s on 4 vCPUs (Intel Xeon).", "Together these used 11 vCPU-minutes."]}}